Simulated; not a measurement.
{"formula": "Ag6Mo10O33", "space_group": "P-1", "property": "the electronic and static permittivities, Born charges and optical vibrations at Γ", "method": {"name": "the dielectric response, starting from the crystal as relaxed in BLYP", "program": "our DFT code", "run_in": "BLYP", "as_run": ["Our DFT code calculated the response to a field and the vibrations at Γ by perturbation theory in BLYP, for the relaxed crystal."], "by_quantity": ["birefringence: BLYP, of the electrons alone, at long wavelengths; in size", "refractive index: BLYP, of the electrons alone, at long wavelengths"], "in_general": "Perturbation theory gives the electronic permittivity and, except in most magnets, the Born charges. Where it can't take the ground state's functional, another stands in. Harmonic vibrations give the ions' part. Against measurements, r²SCAN's electronic permittivity was typically 5% off (HSE06's 2%), at worst 31% high or 66% low, and the top frequency 3%. Across 120 crystals, r²SCAN's static permittivity was typically 4% off below 20, and 21% above. Our DFT code gives the electrons' response and force constants. A repeat uses VASP. Our own scripts take slopes where runs give only forces or Berry phases, impose symmetry and sum rules, find the modes, and apply Gonze and Lee's formulas."}, "notes": ["Our DFT code calculated the response to a field and the vibrations at Γ by perturbation theory in BLYP, for the relaxed crystal."], "caution": "Some of these results are doubtful; see the notes after them.", "structure": {"cell": {"a": 7.726, "b": 8.853, "c": 12.381, "alpha": 87.94, "beta": 76.12, "gamma": 76.89}, "sites": [["Ag", "2i", 0.2759, 0.3127, 0.2405], ["Ag", "2i", 0.4042, -0.0418, 0.2595], ["Ag", "2i", 0.2263, 0.5783, 0.7448], ["Mo", "2i", 0.0636, 0.7791, 0.493], ["Mo", "2i", 0.1326, 0.2467, 0.9591], ["Mo", "2i", 0.1749, 0.0171, 0.6722], ["Mo", "2i", 0.2597, 0.8675, 0.9962], ["Mo", "2i", 0.4411, 0.2239, 0.5054], ["O", "1a", 0, 0, 0], ["O", "2i", 0.0342, -0.0213, 0.3863], ["O", "2i", 0.0068, 0.684, 0.6199], ["O", "2i", 0.1034, 0.1657, 0.7714], ["O", "2i", 0.1232, 0.7053, 0.0248], ["O", "2i", 0.1413, 0.2885, 0.0944], ["O", "2i", 0.1617, 0.6352, 0.395], ["O", "2i", 0.1959, 0.1749, 0.526], ["O", "2i", 0.1941, 0.8478, 0.7504], ["O", "2i", 0.2186, 0.389, 0.8773], ["O", "2i", 0.291, 0.8322, 0.5129], ["O", "2i", 0.3031, 0.8872, 0.126], ["O", "2i", 0.3155, 0.0607, 0.9248], ["O", "2i", 0.3872, 0.3739, 0.6012], ["O", "2i", 0.4325, 0.3119, 0.3774], ["O", "2i", 0.4378, 0.0235, 0.615], ["O", "2i", 0.4527, 0.7521, 0.9101]], "relaxed_in": "BLYP", "starting_structure": "a calculated one from the Materials Project"}, "values": {"electronic_permittivity": 4.44, "static_permittivity": null, "refractive_index": 2.107, "birefringence": 0.295, "lowest_optical_vibration_at_Γ_in_cm⁻¹": -142, "highest_vibration_at_Γ_without_the_longitudinal_shift_in_cm⁻¹": 950, "highest_vibration_at_Γ_with_the_longitudinal_shift_in_cm⁻¹": 958}, "notes_on_the_results": {"notes": ["Electronic permittivity ε∞, with the ions held: principal values of 3.75, 4.59 and 4.97, with a mean of 4.44. Well below the gap and above the vibrations, the mean gives a refractive index of 2.107, and the birefringence is 0.295.", "Born charges in e, as means over directions, with their range over an element's sites: Ag +1.24 to +1.42, Mo +4.29 to +5.24, O −2.87 to −1.07.", "The static permittivity is too unsure to count as a result. A vibration at Γ is imaginary, at 142i cm⁻¹, so in BLYP the crystal would distort, unless zero-point motion or heat holds it. The ions' response holds only at a minimum. Moving the atoms along the vibration at 142i cm⁻¹ would lower the space group to P1. From the electrons and the real vibrations alone, the static permittivity would be principal values of 6.74, 12.3 and 51.6, with a mean of 23.5.", "Optical vibrations at Γ, without the longitudinal shift, run from 142i to 950 cm⁻¹, and number 144. The lowest one's kinetic energy is 63% O and 37% Mo, and the highest one's 87% O and 13% Mo. With the field that a long polar wave brings, the highest frequency in any direction is 958 cm⁻¹.", "By site, the lowest vibration's kinetic energy is 39% O1, 21% Mo2 and 16% Mo4."], "on_the_method": {"caveats": ["The static permittivity is too unsure to count as a result. A vibration at Γ is imaginary, at 142i cm⁻¹, so in BLYP the crystal would distort, unless zero-point motion or heat holds it."]}}, "run_times": {"this_calculation": ["Our DFT code, BLYP DFPT Γ-point phonons, permittivity and Born charges with their ground state (49 atoms, 18 k-points, 18-point k-mesh for the density and further k-points of its own for the field's response): 12 min on 16 vCPUs (Intel Xeon)."]}}